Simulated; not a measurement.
{"formula": "KPO2F2", "space_group": "Pnma", "property": "Seebeck coefficient against doping and temperature", "of": {"carriers": "electrons"}, "method": {"name": "Boltzmann equation at a constant relaxation time, on r²SCAN's bands with spin–orbit coupling", "program": "The DFT code and BoltzTraP2 26.3.1", "known_error": "In our only tests with gaps over 1 eV in r²SCAN, on three oxides and TiCoSb, whose gaps reach 2.2 eV, it fell short of all 14 measured coefficients, typically by a third."}, "notes": ["BoltzTraP2 interpolated the bands from 56 k-points that symmetry leaves distinct, and misses further points near the edges by about 1 meV.", "Each mass is that of one parabolic band with as many electrons and the same conductivity or Seebeck coefficient.", "The values without an axis are for grains of all orientations side by side.", "While one sign of carrier conducts, the coefficient depends on how the relaxation time changes with energy, and not on its length. The second set of values has scattering in proportion to the density of states, which in doped crystals missed measurements by more, nearly always falling short, and sometimes had the wrong sign.", "The highest power factor is sought among the dopings of 10¹⁷ to 10²¹ per cm³ that give the coefficient the carriers' own sign, and leave the Fermi level within 0.5 eV of the gap.", "Doping only moves the Fermi level in the static crystal's bands, which is crude at 10²¹ per cm³. Phonon drag and polarons are left out, and whether the crystal can be so doped or so heated isn't calculated.", "The remaining notes are on the crystal's structure and ground state.", "The gap in r²SCAN is typically 20 to 30% too narrow, by our tests."], "caution": "Some of these results are doubtful; see the notes after them.", "structure": {"cell": {"a": 7.803, "b": 6.218, "c": 7.624}, "sites": [["K", "4c", 0.145, 0.25, 0.1396], ["P", "4c", 0.1012, 0.25, 0.6902], ["O", "8d", 0.1039, 0.0419, 0.7834], ["F", "4c", 0.2492, 0.25, 0.5501], ["F", "4c", 0.4479, 0.25, 0.9442]], "relaxed_in": "r²SCAN", "starting_structure": "a measured one from the Crystallography Open Database"}, "values": {"net_doping_per_cm3": [1e+18, 1e+19, 1e+20, 1e+21], "seebeck_coefficient_microvolt_per_K": {"300 K": [-421, -229, -76, null], "600 K": [-511, -314, -136, null], "900 K": [-564, -367, -180, null]}, "seebeck_coefficient_with_scattering_by_density_of_states_microvolt_per_K": {"300 K": [-373, -186, -51, null], "600 K": [-463, -269, -99, null], "900 K": [-516, -319, -138, null]}, "seebeck_coefficient_by_axis_microvolt_per_K": {"a": {"300 K": [-423, -231, -77, null], "600 K": [-512, -315, -136, null], "900 K": [-564, -367, -181, null]}, "b": {"300 K": [-419, -227, -78, null], "600 K": [-511, -315, -137, null], "900 K": [-564, -367, -180, null]}, "c": {"300 K": [-422, -229, -75, null], "600 K": [-510, -314, -136, null], "900 K": [-563, -366, -180, null]}}, "conductivity_over_relaxation_time_1e18_per_ohm_m_s": {"300 K": [0.049, 0.49, 4.8, null], "600 K": [0.048, 0.48, 4.7, null], "900 K": [0.047, 0.47, 4.6, null]}, "conductivity_over_relaxation_time_by_axis_1e18_per_ohm_m_s": {"a": {"300 K": [0.052, 0.52, 5.2, null], "600 K": [0.051, 0.51, 5.1, null], "900 K": [0.05, 0.5, 5.0, null]}, "b": {"300 K": [0.047, 0.46, 4.5, null], "600 K": [0.046, 0.45, 4.5, null], "900 K": [0.045, 0.45, 4.4, null]}, "c": {"300 K": [0.048, 0.48, 4.7, null], "600 K": [0.047, 0.47, 4.6, null], "900 K": [0.046, 0.46, 4.5, null]}}, "fermi_level_above_the_conduction_band_bottom_eV": {"300 K": [-0.06, 0.01, 0.13, null], "600 K": [-0.18, -0.05, 0.12, null], "900 K": [-0.31, -0.13, 0.09, null]}, "conductivity_mass_in_electron_masses": {"300 K": [0.58, 0.58, 0.59, null], "600 K": [0.59, 0.59, 0.6, null], "900 K": [0.6, 0.6, 0.61, null]}, "seebeck_mass_in_electron_masses": {"300 K": [0.57, 0.57, 0.57, null], "600 K": [0.57, 0.57, 0.57, null], "900 K": [0.58, 0.58, 0.58, null]}, "highest_power_factor_over_relaxation_time_1e10_W_per_m_K2_s": {"300 K": 3.2, "600 K": 8.8, "900 K": 16}, "doping_at_that_power_factor_per_cm3": {"300 K": 4e+19, "600 K": 1e+20, "900 K": 2e+20}, "seebeck_coefficient_at_that_power_factor_microvolt_per_K": {"300 K": -130, "600 K": -131, "900 K": -130}, "gap_of_these_bands_eV": 6.23}, "ground_state": {"method": "r²SCAN", "program": "dft", "energy_above_hull_meV_per_atom": 4, "magnetic_order": "none"}, "notes_on_the_results": {"notes": ["The bands have a gap of 6.23 eV, against a gap of 6.23 eV without spin–orbit coupling.", "Within 0.3 eV of their bottom, the conduction bands have minima at Γ (one valley).", "A null Seebeck coefficient at one doping is where the Fermi level would lie over 0.5 eV beyond the gap, which wasn't calculated."]}, "run_times": {"this_property": ["r²SCAN+SOC single point with band energies, 2 runs (24 atoms, 36 k-points): 20 s (bands at 30 k-points) and 34 s (bands at 62 k-points) on 16 vCPUs (AMD EPYC).", "BoltzTraP2, band interpolation and Boltzmann transport (24 atoms, 11 bands, 56 irreducible k-points): 3 s on 4 vCPUs (AMD EPYC).", "BoltzTraP2, band interpolation and search for valleys (24 atoms, 11 bands, 56 irreducible k-points): 1 s on 4 vCPUs (AMD EPYC).", "Together these used 15 vCPU-minutes."]}}